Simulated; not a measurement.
{"formula": "Cd2RuF8", "space_group": "C2/m", "property": "effective masses", "method": {"name": "r²SCAN without spin–orbit coupling or phonons, as the bare bands' conductivity masses, averaged over each edge's carriers at 300 K", "program": "The DFT code and BoltzTraP2 26.3.1"}, "notes": ["A carrier's mass is the harmonic mean over directions.", "The distance to the next band is the least at one k-point, among the states within 0.1 eV of the edge.", "The moments are held in their order, which a real crystal may have lost at 300 K. Another order, even of nearly the same energy, can halve or double a heavy mass.", "Values are capped at 50 mₑ. A heavier mass is only rough, and the interpolation's noise can make it far too light.", "The remaining notes are on the crystal's structure and ground state.", "r²SCAN can choose the wrong magnetic order, or give one to a crystal that really has none."], "caution": "Some of these results are doubtful; see the notes after them.", "values": {"electron_mass_mₑ": "over 50", "electron_masses_by_direction_mₑ": {"along b": 31, "at 20° from c": "over 50", "at 4° from [10−1]": "over 50"}, "electron_density_of_states_mass_mₑ": 30, "effective_density_of_conduction_states_at_300_K_per_cm3": 4.2e+21, "distance_to_the_next_conduction_band_of_its_spin_eV": 0.0, "hole_mass_mₑ": "over 50", "hole_masses_by_direction_mₑ": {"at 12° from the normal to the ab plane": "over 50", "across that direction": "over 50"}, "hole_density_of_states_mass_mₑ": 29, "effective_density_of_valence_states_at_300_K_per_cm3": 4e+21, "distance_to_the_next_valence_band_of_its_spin_eV": 0.71}, "structure": {"cell": {"a": 9.561, "b": 7.24, "c": 4.45, "beta": 88.96}, "sites": [["Cd", "4i", 0.3621, 0, 0.2463], ["Ru", "2a", 0, 0, 0], ["F", "4i", 0.136, 0, 0.3173], ["F", "4i", 0.4045, 0, 0.7428], ["F", "8j", 0.1136, 0.1911, 0.8233]], "relaxed_in": "r²SCAN", "starting_structure": "a calculated one from the Alexandria database"}, "ground_state": {"method": "r²SCAN", "program": "dft", "energy_above_hull_meV_per_atom": 46, "magnetic_order": "antiferromagnetic", "kind_of_order_is_decided_in_this_method": false}, "notes_on_the_results": {"notes": ["Electrons: 31.0 mₑ along b, 510 at 20° from c and 1100 at 4° from [10−1], with a harmonic mean of 85. Their density-of-states mass, with all bands and valleys, is 30.3 mₑ. At the edge's own wavevector, the next band of its spin lies 0.03 eV higher. Among the states within 0.1 eV of the edge, that vertical distance falls to zero.", "Holes: 490 mₑ at 12° from the normal to the ab plane and 150 across that direction, with a harmonic mean of 200. Their density-of-states mass, with all bands and valleys, is 29.3 mₑ. At the edge's own wavevector, the next band of its spin lies 0.72 eV lower. Among the states within 0.1 eV of the edge, that vertical distance falls to about 0.71 eV.", "The gap of these bands, 0.79 eV, is well under HSE06's, 2.59, so their edges may be other states than the real ones, or have other shapes.", "The magnetic cell is twice as large as the crystal's primitive cell. That folds the bands, so the next band can be the same one, brought from another wavevector.", "A check of the slopes at some points suggests that the interpolation makes the electrons about 9% too heavy.", "The remaining notes are on the crystal's structure and ground state.", "The magnetic order is undecided, since the lowest states are too close to rank with confidence.", "Without a U, the gap in r²SCAN of a compound with moments on an open d shell can be several times too narrow.", "The ground state leaves out spin–orbit coupling, which is strong on Ru, and can change or remove the moments, and with them the order and any gap."], "on_the_method": {"known_error": "We have no test on magnets or on bands as narrow as its electrons' and holes', whose masses depend strongly on the functional, and whose real carriers often hop as small polarons."}}, "run_times": {"this_property": ["r²SCAN single point with band energies, 5 runs (22 atoms, 5×5×5 k-mesh, spin-polarised): from 17 s (bands at 1 k-point) to 1.8 min (bands at 320 k-points) on 16 vCPUs (Intel Xeon), summing to 4.4 min.", "BoltzTraP2, band interpolation and Boltzmann transport (22 atoms, 6 bands, 55 irreducible k-points): 5 s on 4 vCPUs (AMD EPYC).", "Together these used 71 vCPU-minutes."]}}